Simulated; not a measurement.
{"formula": "YBSe3", "space_group": "P2_1/c", "property": "orbital make-up of the electronic states", "method": {"name": "r²SCAN, with Löwdin's projections of the states", "program": "our DFT code", "known_error": "In our tests on 61 crystals, our DFT code and VASP agreed within 0.05 eV on a centre and 1 point on a share nine times in ten, but another choice of orbitals often changes a share by 10 to 60% of itself, and typically moves a centre by 0.1 eV, or by 0.3 for an early metal's d and 0.7 for a metal's p."}, "notes": ["Our DFT code projects the states on free atoms' orbitals, made orthogonal by Löwdin's method, and our own script averages over energy, so counts and shares are approximate.", "A shell's centre is the mean energy of the middle 80% of its filled states, over all its element's atoms, and its marks are the means around their 10% and 90% points. Its count includes its share of the bonds, so a formally empty shell has one too.", "Energies are from the valence-band top, and states are counted down to −17 eV. A shell may have gaps between its marks, so its centre is a mean and needn't be a level. Weight in a distant band can pull a mark far out, and the centre too.", "The shares of the highest filled and the lowest empty state are means over any states that are degenerate with them. Those within 0.3 eV can differ, since a flatter band nearby can outweigh that state.", "The rest of the states lies in shells that aren't named, such as most elements' outer s, or in no orbital, as between the atoms. Most metals' empty p shells aren't projected on, so their neighbours' counts and shares take in part of that weight.", "The d shell of Y is wide enough to take in part of the neighbours' states, so its weight in the filled states can be too high.", "These states are calculated without spin–orbit coupling, which would split Se 4p.", "The remaining notes are on the crystal's structure and ground state.", "The gap in r²SCAN is typically 20 to 30% too narrow, by our tests."], "values": {"filled_shells": {"Y 4d": {"electrons_per_atom": 1.7, "centre_eV": null, "lower_mark_eV": null, "upper_mark_eV": -0.8}, "B 2p": {"electrons_per_atom": 2.3, "centre_eV": null, "lower_mark_eV": null, "upper_mark_eV": -1.8}, "Se 4p": {"electrons_per_atom": 4.4, "centre_eV": -2.47, "lower_mark_eV": -5.3, "upper_mark_eV": -0.6}}, "shares_within_0.3_eV_of_the_valence_band_top_percent": {"Se 4p": 89, "Y 4d": 6, "B 2p": 2, "the rest": 3}, "shares_within_0.3_eV_of_the_conduction_band_bottom_percent": {"B 2p": 47, "Y 4d": 22, "Se 4p": 19, "the rest": 12}, "shares_of_the_highest_filled_state_percent": {"Se 4p": 92, "Y 4d": 3, "B 2p": 1, "the rest": 3}, "shares_of_the_lowest_empty_state_percent": {"B 2p": 47, "Y 4d": 22, "Se 4p": 15, "the rest": 16}}, "structure": {"cell": {"a": 6.595, "b": 7.453, "c": 10.997, "beta": 123.95}, "sites": [["Y", "4e", 0.2046, 0.1284, 0.2469], ["B", "4e", 0.1975, 0.65, 0.0933], ["Se", "4e", 0.0671, 0.1955, 0.9327], ["Se", "4e", 0.2737, 0.6873, 0.9474], ["Se", "4e", 0.3929, 0.0091, 0.7592]], "relaxed_in": "r²SCAN", "starting_structure": "a calculated one from the Alexandria database"}, "ground_state": {"method": "r²SCAN", "program": "our DFT code", "energy_above_hull_meV_per_atom": 80, "magnetic_order": "none"}, "notes_on_the_results": {"notes": ["Part of Y 4d lies far down, among the s bands, which pull its lower mark down to −11.0 eV, and can pull its centre too, which comes out at −3.04 eV, so neither is given as a value.", "Part of B 2p lies far down, among the s bands, which pull its lower mark down to −12.8 eV, and can pull its centre too, which comes out at −5.86 eV, so neither is given as a value."]}, "run_times": {"this_property": ["Our DFT code, r²SCAN single point with density of states (20 atoms, 48 k-points, 432-point k-mesh for the density of states): 2.0 min on 16 vCPUs (Intel Xeon)."]}}